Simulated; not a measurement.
{"formula": "KPbMn2Br8", "space_group": "P-3", "property": "relaxed structure and formation energy", "method": {"name": "r²SCAN+U+rVV10 (U = 1.7 eV on Mn)", "program": "dft", "known_error": "On oxides and halides with a U in our tests, it missed measured formation enthalpies by 0.03 eV per atom and volumes by 2% on average. Its competing phases and elements may have used any of our builds. Put on one zero, their energies agreed within 0.13 meV per atom in nine of ten, but about one magnetic run in fifty ended in another state."}, "notes": ["A learned potential took the relaxation's first steps, and DFT finished it. No distortion of lower symmetry was looked for, except any that an order of spins or orbitals brings, so the crystal may be unstable against one.", "The hull is built from a list of measured and predicted phases of these elements, in the same method. Most of those were relaxed by a learned potential and then loosely by DFT, which in a few left the potential's cell as it was.", "The energies of the metals with a U, and of O₂, F₂ and Cl₂, each have a shift that is fitted to measured formation enthalpies.", "A label such as Br1 counts that element's sites, in the structure's order.", "The formation energy is relative to bcc K, fcc Pb, Mn's fitted energy and solid Br₂.", "Our list of phases has no other structure of this formula, so none was compared.", "r²SCAN+U+rVV10 can choose the wrong magnetic order, or give one to a crystal that really has none."], "caution": "Some of these results are doubtful; see the notes after them.", "structure": {"cell": {"a": 6.833, "c": 9.732}, "sites": [["K", "1a", 0, 0, 0], ["Pb", "1b", 0, 0, 0.5], ["Mn", "2d", "1/3", "2/3", 0.2444], ["Br", "2d", "1/3", "2/3", -0.0057], ["Br", "6g", 0.0243, 0.3446, 0.6838]], "relaxed_in": "r²SCAN+U+rVV10 (U = 1.7 eV on Mn)", "before_relaxation": {"source": "a calculated one from the Alexandria database", "space_group": "P-3", "cell": {"a": 7.084, "c": 10.046}, "sites": [["K", "1a", 0, 0, 0], ["Pb", "1b", 0, 0, 0.5], ["Mn", "2d", "1/3", "2/3", 0.2457], ["Br", "2d", "1/3", "2/3", 0.0087], ["Br", "6g", 0.0013, 0.3322, 0.6905]]}}, "values": {"formation_energy_eV_per_atom": -1.116, "energy_above_hull_meV_per_atom": 123, "band_gap_eV": 0.0, "states_at_fermi_level_per_eV_per_atom": 0.15, "unenhanced_sommerfeld_coefficient_mJ_per_K2_per_mol_of_atoms": 0.35, "density_g_per_cm3": 4.2, "volume_Å3_per_atom": 32.79, "magnetic_order": "ferromagnetic", "kind_of_order_is_decided_in_this_method": true, "net_moment_μB_per_formula_unit": 9.0, "formation_energy_with_spin_orbit_eV_per_atom": -1.093, "band_gap_with_spin_orbit_eV": 0.0, "states_at_fermi_level_with_spin_orbit_per_eV_per_atom": null, "dimensions_of_bonding": 3, "is_polar": false, "nearest_neighbours_Å": {"Mn–Br": 2.43, "Pb–Br": 2.89, "K–Br": 3.83}, "neighbours": {"K": "12 Br (6 at 3.83 and 6 at 3.95 Å) [KBr₁₂ cuboctahedron]", "Pb": "6 Br at 2.89 Å [PbBr₆ octahedron, angles 86 to 94°]", "Mn": "4 Br (1 at 2.43 and 3 at 2.51 Å) [MnBr₄ tetrahedron, angles 106 to 113°]", "Br1": "1 Mn at 2.43 Å and 3 K at 3.95 Å", "Br2": "1 Mn at 2.51 Å, 1 Pb at 2.89 Å (Mn–Br–Pb 119°) and 1 K at 3.83 Å"}, "lowest_mixture_of_other_formulas": [{"formula": "MnBr2", "space_group": "P-3m1", "share_of_atoms": 0.5, "formation_energy_eV_per_atom": -1.259, "structure_is_from": "the Materials Project"}, {"formula": "KPb2Br5", "space_group": "P2_1/c", "share_of_atoms": 0.333, "formation_energy_eV_per_atom": -1.308, "structure_is_from": "the Materials Project"}, {"formula": "KBr3", "space_group": "Pnma", "share_of_atoms": 0.167, "formation_energy_eV_per_atom": -1.036, "structure_is_by_analogy": true}], "energy_above_that_mixture_meV_per_atom": 123}, "notes_on_the_results": {"notes": ["The values with spin–orbit coupling rest on a further run, with no atom moved and the spins started along c. All the others leave it out. In our tests on four compounds of Pb, formation energies lay 0.12 eV per atom below measured enthalpies on average without the coupling, and 0.03 below with it. The states vary steeply with energy near the Fermi level, so their average can be far from the density at that level itself.", "The states at the Fermi level are averaged over about 0.1 eV. Its bands overlap so little that this average may be what gives it most of them, so they and the Sommerfeld coefficient are only rough.", "Through its 6 Br, Pb shares corners with 6 Mn. Through its 4 Br, Mn shares corners with 3 Pb. That count leaves out K.", "Occupations of the d shells' natural orbitals, out of 1 for each spin, with U = 1.7 eV on Mn: Mn, majority 1.00 × 2, 0.99 × 2, 0.98 and minority 0.09, 0.08 × 2, 0.04 × 2.", "The electrons with a U may settle in several states, and this is the lowest that a search found in this cell.", "It has no gap, as the valence and conduction bands overlap, by at least 0.15 eV.", "With spin–orbit coupling it has no gap, as the valence and conduction bands, of both spins together, touch. Without it there is none, as they overlap by at least 0.15 eV.", "The crystal comes out as a metal with its U, which suits insulators: a U favours moments, and an order of charges or orbitals that would open a gap can be missed."]}, "run_times": {"relaxation_and_ground_state": ["The learned potential PET-OMat, first guess at the structure, which DFT may not use (12 atoms): 14 s on 4 vCPUs (Intel Xeon).", "r²SCAN+U+rVV10 single point, 4 runs (12 atoms, spin-polarised): from 23 s (18 k-points, light settings) to 26 s (24 k-points) on 4 vCPUs (Intel Xeon), summing to 99 s.", "r²SCAN+U+rVV10 single point, 10 runs (spin-polarised, light settings): from 6 s (12 atoms, 96 k-points) to 47 s (24 atoms, 48 k-points) on 16 vCPUs, summing to 3.7 min.", "r²SCAN+U+rVV10 search for the lowest filling of the orbitals, 2 runs (12 atoms, 9 k-points, spin-polarised, light settings): 31 to 38 s each on 4 vCPUs (Intel Xeon).", "r²SCAN+U+rVV10 relaxation, 4 runs (spin-polarised): from 13 s (12 atoms, 81 k-points, 7 steps) to 45 s (24 atoms, 36 k-points, 6 steps) on 16 vCPUs, summing to 1.8 min.", "r²SCAN+U+rVV10 single point with band energies, 4 runs (12 atoms, 288 k-points, spin-polarised): from 26 s (bands at 10 k-points) to 49 s (bands at 116 k-points) on 16 vCPUs (Intel Xeon), summing to 2.4 min.", "r²SCAN+U+rVV10 single point with density of states (12 atoms, 48 k-points, 384-point k-mesh for the density of states, spin-polarised): 37 s on 16 vCPUs (Intel Xeon).", "r²SCAN+U+rVV10+SOC single point with density of states (12 atoms, 48 k-points, 384-point k-mesh for the density of states): 78 s on 16 vCPUs (Intel Xeon).", "r²SCAN+U+rVV10+SOC single point with band energies (12 atoms, 48 k-points, bands at 15 k-points): 27 s on 16 vCPUs (Intel Xeon).", "Together these used 2.9 vCPU-hours."]}}